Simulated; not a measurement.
{"formula": "BaPdScSe3", "space_group": "Pnma", "property": "relaxed structure and formation energy", "method": {"name": "r²SCAN+rVV10", "program": "dft"}, "notes": ["A learned potential took the relaxation's first steps, and DFT finished it. No distortion of lower symmetry was looked for, except any that an order of spins or orbitals brings, so the crystal may be unstable against one.", "The hull is built from a list of measured and predicted phases of these elements, in the same method. Most of those were relaxed by a learned potential and then loosely by DFT, which in a few left the potential's cell as it was.", "In our tests the cohesive energies of 22 transition metals missed by 0.4 eV per atom on average, and a compound carries its elements' errors in proportion.", "The states at the Fermi level are averaged over about 0.1 eV.", "A label such as Se1 counts that element's sites, in the structure's order.", "Our list of phases has no other structure of this formula, so none was compared."], "structure": {"cell": {"a": 13.903, "b": 4.09, "c": 10.47}, "sites": [["Ba", "4c", 0.2307, 0.25, 0.0468], ["Pd", "4c", 0.5018, 0.25, 0.5875], ["Sc", "4c", 0.0228, 0.25, 0.3352], ["Se", "4c", 0.0931, 0.25, 0.5741], ["Se", "4c", 0.3565, 0.25, 0.7652], ["Se", "4c", 0.404, 0.25, 0.3695]], "relaxed_in": "r²SCAN+rVV10", "before_relaxation": {"source": "a calculated one from the Open Quantum Materials Database", "space_group": "Pnma", "cell": {"a": 14.054, "b": 4.11, "c": 10.542}, "sites": [["Ba", "4c", 0.2312, 0.25, 0.0478], ["Pd", "4c", 0.4992, 0.25, 0.5906], ["Sc", "4c", 0.0224, 0.25, 0.3339], ["Se", "4c", 0.0923, 0.25, 0.5734], ["Se", "4c", 0.3568, 0.25, 0.7658], ["Se", "4c", 0.4039, 0.25, 0.3697]]}}, "values": {"formation_energy_eV_per_atom": -1.668, "energy_above_hull_meV_per_atom": 51, "cohesive_energy_eV_per_atom": 4.83, "band_gap_eV": 0.0, "states_at_fermi_level_per_eV_per_atom": 0.3, "unenhanced_sommerfeld_coefficient_mJ_per_K2_per_mol_of_atoms": 0.7, "density_g_per_cm3": 5.86, "volume_Å3_per_atom": 24.81, "magnetic_order": "none", "dimensions_of_bonding": 3, "is_polar": false, "nearest_neighbours_Å": {"Pd–Se": 2.47, "Sc–Se": 2.69, "Ba–Se": 3.2}, "neighbours": {"Ba": "8 Se (7 at 3.20 to 3.43 and 1 at 4.15 Å), 3 Pd (1 at 3.48 and 2 at 3.85 Å) and 2 Ba at 4.09 Å [1 more Se at 4.63 Å]", "Pd": "4 Se (2 at 2.47, 1 at 2.66 and 1 at 2.75 Å), 2 Pd at 2.75 Å and 2 Sc at 3.32 Å [PdSe₄ tetrahedron, uneven bonds, angles 102 to 115°]", "Sc": "6 Se at 2.69 to 2.77 Å and 2 Pd at 3.32 Å [ScSe₆ octahedron, angles 84 to 99°]", "Se1": "3 Sc (1 at 2.69 and 2 at 2.77 Å) and 2 Ba at 3.20 Å", "Se2": "2 Sc at 2.74 Å, 1 Pd at 2.75 Å and 3 Ba (2 at 3.30 and 1 at 3.43 Å)", "Se3": "3 Pd (2 at 2.47 and 1 at 2.66 Å), 1 Sc at 2.71 Å and 3 Ba (2 at 3.34 and 1 at 4.15 Å)"}, "lowest_mixture_of_other_formulas": [{"formula": "BaSc2Se4", "space_group": "Pnma", "share_of_atoms": 0.583, "formation_energy_eV_per_atom": -2.143, "structure_is_by_analogy": true}, {"formula": "Pd7Se4", "space_group": "P2_12_12", "share_of_atoms": 0.204, "formation_energy_eV_per_atom": -0.303, "structure_is_from": "the Materials Project"}, {"formula": "BaSe", "space_group": "Fm-3m", "share_of_atoms": 0.167, "formation_energy_eV_per_atom": -2.395, "structure_is_from": "the Materials Project"}, {"formula": "Pd4Se", "space_group": "P-42_1c", "share_of_atoms": 0.046, "formation_energy_eV_per_atom": -0.178, "structure_is_from": "the Materials Project"}], "energy_above_that_mixture_meV_per_atom": 51}, "notes_on_the_results": {"notes": ["Through its 8 Se, Ba shares faces with 2 Ba and 1 Sc, edges with 4 Ba, 3 Pd and 3 Sc, and corners with 6 Pd and 6 Sc. Through its 4 Se, Pd shares edges with 3 Ba, 2 Pd and 2 Sc, and corners with 6 Ba, 2 Pd (Pd–Se–Pd 112°) and 1 Sc. Through its 6 Se, Sc shares a face with 1 Ba, edges with 3 Ba, 2 Pd and 4 Sc, and corners with 6 Ba and 1 Pd.", "The formation energy is relative to bcc Ba, fcc Pd (ferromagnetic in r²SCAN+rVV10, unlike the real metal; the moments lower that metal by about 10 meV per Pd atom), hcp Sc (ferromagnetic in r²SCAN+rVV10, unlike the real metal; the moments lower that metal by about 40 meV per Sc atom) and trigonal Se.", "No lower state came from starting with parallel or opposed spins."], "on_the_method": {"known_error": "On compounds with a large volume per atom in our tests, it missed measured formation enthalpies by 0.06 eV per atom and volumes by 1.7% on average. Its competing phases and elements may have used any of our builds. Put on one zero, their energies agreed within 0.13 meV per atom in nine of ten, but about one magnetic run in fifty ended in another state."}}, "run_times": {"relaxation_and_ground_state": ["The learned potential PET-MAD, first guess at the structure, which DFT may not use (24 atoms): 16 s on 4 vCPUs (AMD EPYC).", "r²SCAN+rVV10 single point, 12 runs: from 12 s (24 atoms, 60 k-points, light settings) to 66 s (48 atoms, 36 k-points, spin-polarised, light settings) on 16 vCPUs (AMD EPYC), summing to 6.2 min.", "r²SCAN+rVV10 relaxation (24 atoms, 72 k-points, 7 steps): 41 s on 16 vCPUs (AMD EPYC).", "r²SCAN+rVV10 single point with band energies (24 atoms, 84 k-points, bands at 108 k-points): 55 s on 16 vCPUs (AMD EPYC).", "Together these used 2.1 vCPU-hours."]}}